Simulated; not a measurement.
{"series": "Ions by the loss of F from SiFIX2, in the gas", "what_changes": "the ligand X", "about": "These values are gathered from the members' own records, and the series may have further members that aren't given here. A pair of members is compared in the methods that have both. The methods disagree on it if two put it in opposite orders, each by more than any stated margin, and it's otherwise too close to tell if one is within that margin. Signs are counted likewise. A percentage is null where the mean size is within the margin. Agreement between methods doesn't show that they're right.", "quantities": [{"quantity": "the threshold at 0 K of dissociative attachment, with the electron on what is lost, in eV", "methods_and_checks": ["A threshold is the least energy that an electron has to bring for the parts at rest, with no barrier or resonance calculated, and a negative one means that the step gives out energy. Single points in PySCF, in a triple-zeta basis with diffuse functions (quadruple zeta for CCSD(T)), on ωB97X-D3(BJ) structures, with a shared spin–orbit shift and, unless the value is vertical, zero-point energy. A member may never have been made. Each ion has the lowest form that any start reached. Other isomers weren't searched for, and may lie lower. Thresholds of attachment aren't checked against measurements."], "members": [{"member": "e⁻ + SiH2FI → SiH2I + F⁻ (X = H)", "ωB97M-V": 3.09, "PBE0-D3(BJ)": 2.93, "r²SCAN-D4": 2.95, "B2GP-PLYP-D3(BJ)": 3.0, "CCSD(T)": 3.08}, {"member": "e⁻ + SiFCl2I → SiCl2I + F⁻ (X = Cl)", "ωB97M-V": 3.14, "PBE0-D3(BJ)": 2.95, "r²SCAN-D4": 2.98, "B2GP-PLYP-D3(BJ)": 3.01, "CCSD(T)": 3.15}, {"member": "e⁻ + SiFBr2I → SiBr2I + F⁻ (X = Br)", "ωB97M-V": 3.01, "PBE0-D3(BJ)": 2.81, "r²SCAN-D4": 2.85, "B2GP-PLYP-D3(BJ)": 2.87, "CCSD(T)": 3.01}], "agreement": {"margin": 0.05, "all methods": {"on_each_member's_sign": {"agree": 3, "disagree": 0}, "on_each_pair's_order": {"agree": 2, "disagree": 0, "too_close_to_tell": 1}}, "PBE0-D3(BJ) against ωB97M-V": {"on_each_member's_sign": {"agree": 3, "disagree": 0}, "on_each_pair's_order": {"agree": 2, "disagree": 0, "too_close_to_tell": 1}, "mean_difference": -0.183, "mean_absolute_difference_as_percent_of_the_mean_size": 6.0, "mean_absolute_difference_in_changes_between_members_as_percent_of_their_mean_size": 30.8}, "r²SCAN-D4 against ωB97M-V": {"on_each_member's_sign": {"agree": 3, "disagree": 0}, "on_each_pair's_order": {"agree": 2, "disagree": 0, "too_close_to_tell": 1}, "mean_difference": -0.153, "mean_absolute_difference_as_percent_of_the_mean_size": 5.0, "mean_absolute_difference_in_changes_between_members_as_percent_of_their_mean_size": 15.4}, "B2GP-PLYP-D3(BJ) against ωB97M-V": {"on_each_member's_sign": {"agree": 3, "disagree": 0}, "on_each_pair's_order": {"agree": 2, "disagree": 0, "too_close_to_tell": 1}, "mean_difference": -0.12, "mean_absolute_difference_as_percent_of_the_mean_size": 3.9, "mean_absolute_difference_in_changes_between_members_as_percent_of_their_mean_size": 38.5}, "CCSD(T) against ωB97M-V": {"on_each_member's_sign": {"agree": 3, "disagree": 0}, "on_each_pair's_order": {"agree": 2, "disagree": 0, "too_close_to_tell": 1}, "mean_difference": 0.0, "mean_absolute_difference_as_percent_of_the_mean_size": 0.2, "mean_absolute_difference_in_changes_between_members_as_percent_of_their_mean_size": 15.4}}}, {"quantity": "the threshold at 0 K of dissociative ionisation, in eV", "methods_and_checks": ["A threshold is the least energy that an electron has to bring for the parts at rest, with no barrier or resonance calculated, and a negative one means that the step gives out energy. Single points in PySCF, in a triple-zeta basis with diffuse functions (quadruple zeta for CCSD(T)), on ωB97X-D3(BJ) structures, with a shared spin–orbit shift and, unless the value is vertical, zero-point energy. A member may never have been made. Each ion has the lowest form that any start reached. Other isomers weren't searched for, and may lie lower. The check that follows covers only the members that are marked as within it. On 16 measured thresholds of dissociative ionisation (of halomethanes, three hydrides and three carbonyls), ωB97M-V is off by a mean of 0.25 eV (2.1%), which passes the limit of 3% that was set beforehand, as do its trends."], "members": [{"member": "e⁻ + SiH2FI → SiH2I⁺ + F + 2 e⁻ (X = H)", "ωB97M-V": 13.99, "PBE0-D3(BJ)": 13.88, "r²SCAN-D4": 14.03, "B2GP-PLYP-D3(BJ)": 13.93, "CCSD(T)": 14.03}, {"member": "e⁻ + SiFCl2I → SiCl2I⁺ + F + 2 e⁻ (X = Cl)", "ωB97M-V": 14.01, "PBE0-D3(BJ)": 13.86, "r²SCAN-D4": 13.98, "B2GP-PLYP-D3(BJ)": 13.93, "CCSD(T)": 14.07}, {"member": "e⁻ + SiFBr2I → SiBr2I⁺ + F + 2 e⁻ (X = Br)", "ωB97M-V": 13.76, "PBE0-D3(BJ)": 13.57, "r²SCAN-D4": 13.7, "B2GP-PLYP-D3(BJ)": 13.64, "CCSD(T)": 13.79}], "agreement": {"margin": 0.05, "all methods": {"on_each_member's_sign": {"agree": 3, "disagree": 0}, "on_each_pair's_order": {"agree": 2, "disagree": 0, "too_close_to_tell": 1}}, "PBE0-D3(BJ) against ωB97M-V": {"on_each_member's_sign": {"agree": 3, "disagree": 0}, "on_each_pair's_order": {"agree": 2, "disagree": 0, "too_close_to_tell": 1}, "mean_difference": -0.15, "mean_absolute_difference_as_percent_of_the_mean_size": 1.1, "mean_absolute_difference_in_changes_between_members_as_percent_of_their_mean_size": 32.0}, "r²SCAN-D4 against ωB97M-V": {"on_each_member's_sign": {"agree": 3, "disagree": 0}, "on_each_pair's_order": {"agree": 2, "disagree": 0, "too_close_to_tell": 1}, "mean_difference": -0.0167, "mean_absolute_difference_as_percent_of_the_mean_size": 0.3, "mean_absolute_difference_in_changes_between_members_as_percent_of_their_mean_size": 40.0}, "B2GP-PLYP-D3(BJ) against ωB97M-V": {"on_each_member's_sign": {"agree": 3, "disagree": 0}, "on_each_pair's_order": {"agree": 2, "disagree": 0, "too_close_to_tell": 1}, "mean_difference": -0.0867, "mean_absolute_difference_as_percent_of_the_mean_size": 0.6, "mean_absolute_difference_in_changes_between_members_as_percent_of_their_mean_size": 24.0}, "CCSD(T) against ωB97M-V": {"on_each_member's_sign": {"agree": 3, "disagree": 0}, "on_each_pair's_order": {"agree": 2, "disagree": 0, "too_close_to_tell": 1}, "mean_difference": 0.0433, "mean_absolute_difference_as_percent_of_the_mean_size": 0.3, "mean_absolute_difference_in_changes_between_members_as_percent_of_their_mean_size": 12.0}}}, {"quantity": "the threshold at 0 K of dissociative attachment, with the electron on what remains, in eV", "methods_and_checks": ["A threshold is the least energy that an electron has to bring for the parts at rest, with no barrier or resonance calculated, and a negative one means that the step gives out energy. Single points in PySCF, in a triple-zeta basis with diffuse functions (quadruple zeta for CCSD(T)), on ωB97X-D3(BJ) structures, with a shared spin–orbit shift and, unless the value is vertical, zero-point energy. A member may never have been made. Each ion has the lowest form that any start reached. Other isomers weren't searched for, and may lie lower. Thresholds of attachment aren't checked against measurements."], "members": [{"member": "e⁻ + SiH2FI → SiH2I⁻ + F (X = H)", "ωB97M-V": 4.17, "PBE0-D3(BJ)": 4.07, "r²SCAN-D4": 4.23, "B2GP-PLYP-D3(BJ)": 4.29, "CCSD(T)": 4.24}, {"member": "e⁻ + SiFCl2I → SiCl2I⁻ + F (X = Cl)", "ωB97M-V": 3.31, "PBE0-D3(BJ)": 3.23, "r²SCAN-D4": 3.42, "B2GP-PLYP-D3(BJ)": 3.38, "CCSD(T)": 3.44}, {"member": "e⁻ + SiFBr2I → SiBr2I⁻ + F (X = Br)", "ωB97M-V": 3.08, "PBE0-D3(BJ)": 2.99, "r²SCAN-D4": 3.18, "B2GP-PLYP-D3(BJ)": 3.13, "CCSD(T)": 3.18}], "agreement": {"margin": 0.05, "all methods": {"on_each_member's_sign": {"agree": 3, "disagree": 0}, "on_each_pair's_order": {"agree": 3, "disagree": 0}}, "PBE0-D3(BJ) against ωB97M-V": {"on_each_member's_sign": {"agree": 3, "disagree": 0}, "on_each_pair's_order": {"agree": 3, "disagree": 0}, "mean_difference": -0.09, "mean_absolute_difference_as_percent_of_the_mean_size": 2.6, "mean_absolute_difference_in_changes_between_members_as_percent_of_their_mean_size": 1.8}, "r²SCAN-D4 against ωB97M-V": {"on_each_member's_sign": {"agree": 3, "disagree": 0}, "on_each_pair's_order": {"agree": 3, "disagree": 0}, "mean_difference": 0.09, "mean_absolute_difference_as_percent_of_the_mean_size": 2.6, "mean_absolute_difference_in_changes_between_members_as_percent_of_their_mean_size": 4.6}, "B2GP-PLYP-D3(BJ) against ωB97M-V": {"on_each_member's_sign": {"agree": 3, "disagree": 0}, "on_each_pair's_order": {"agree": 3, "disagree": 0}, "mean_difference": 0.08, "mean_absolute_difference_as_percent_of_the_mean_size": 2.3, "mean_absolute_difference_in_changes_between_members_as_percent_of_their_mean_size": 6.4}, "CCSD(T) against ωB97M-V": {"on_each_member's_sign": {"agree": 3, "disagree": 0}, "on_each_pair's_order": {"agree": 3, "disagree": 0}, "mean_difference": 0.1, "mean_absolute_difference_as_percent_of_the_mean_size": 2.8, "mean_absolute_difference_in_changes_between_members_as_percent_of_their_mean_size": 5.5}}}]}